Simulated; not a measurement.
{"formula": "C8H16Cl2N4O2", "space_group": "P2_1", "property": "refractive index and optical absorption", "method": {"name": "r²SCAN+rVV10 by independent particles, moved to HSE06's gap, without excitons, local fields, phonons or spin–orbit coupling", "program": "dft", "known_error": "In our tests on three crystals of molecules or rare-gas atoms the refractive index was 6 to 9% too high, partly because their relaxed cells are denser than the measured ones."}, "notes": ["Local fields, which are strong in a molecule or a molecular ion, would lower the index most along its bonds, and can halve the birefringence, though they hardly changed a carbonate's.", "The onsets rest on HSE06's gap, which is too narrow in such crystals, and leave out excitons, which lower a real edge and so take back much of that error, or reverse it. In our two tests, that gap lay 0.3 and 0.4 eV above the measured edge of absorption.", "Coordinates of k are in the reciprocal axes of the conventional cell.", "The remaining notes are on the crystal's structure and ground state.", "In a crystal of molecules, the gap in r²SCAN+rVV10 was typically 35 to 45% narrower than by G₀W₀ in our tests."], "values": {"refractive_index_at_long_wavelengths": 1.66, "electronic_permittivity": 2.77, "refractive_index_at_589_nm": 1.68, "refractive_index_at_589_nm_by_polarisation": {"along b": 1.6, "at 20° from c": 1.72, "at 17° from a": 1.73}, "birefringence_at_long_wavelengths": 0.122, "birefringence_at_589_nm": 0.131, "abbe_number": 47, "onset_of_direct_absorption_at_1_per_μm_eV": 5.04, "onset_above_band_gap_eV": 0.25, "onset_of_direct_absorption_at_10_per_μm_eV": 5.72, "direct_absorption_at_589_nm_per_μm": 0, "efficiency_of_an_ideal_solar_cell_0.5_μm_thick_by_direct_absorption_percent": 0.0}, "structure": {"cell": {"a": 6.748, "b": 6.519, "c": 13.076, "beta": 92.42}, "sites": [["C", "2a", 0.0634, 0.0112, 0.3071], ["C", "2a", 0.2283, 0.1102, 0.2497], ["C", "2a", 0.3078, 0.0342, 0.6718], ["C", "2a", 0.3388, 0.0582, 0.9889], ["C", "2a", 0.385, 0.0153, 0.4052], ["C", "2a", 0.3997, 0.0688, 0.0906], ["C", "2a", 0.4135, 1, 0.2914], ["C", "2a", 0.4032, 0.5527, 0.8524], ["H", "2a", 0.0121, 0.8686, 0.2711], ["H", "2a", 0.0614, 0.6115, 0.6794], ["H", "2a", 0.0313, 0.0705, 0.9273], ["H", "2a", 0.0503, 0.0248, 0.7358], ["H", "2a", 0.0964, 0.0275, 0.468], ["H", "2a", 0.1588, 0.8008, 0.4212], ["H", "2a", 0.24, 0.2746, 0.2662], ["H", "2a", 0.2811, 0.1737, 0.626], ["H", "2a", 0.2801, 0.8997, 0.623], ["H", "2a", 0.2979, 0.6623, 0.8817], ["H", "2a", 0.3438, 0.3978, 0.8635], ["H", "2a", 0.4044, 0.8386, 0.2672], ["H", "2a", 0.4055, 0.1719, 0.4327], ["H", "2a", 0.4221, 0.0431, 0.9206], ["H", "2a", 0.4624, 0.0303, 0.6995], ["H", "2a", 0.4732, 0.9088, 0.452], ["O", "2a", 0.1888, 0.0306, 0.7589], ["O", "2a", 0.4157, 0.5929, 0.7453], ["N", "2a", 0.0694, 0.0899, 0.0796], ["N", "2a", 0.1392, 0.0716, 0.9881], ["N", "2a", 0.1691, 0.9599, 0.4087], ["N", "2a", 0.2287, 0.0858, 0.1404], ["Cl", "2a", 0.1636, 0.4976, 0.4378], ["Cl", "2a", 0.2356, 0.5832, 0.1411]], "relaxed_in": "r²SCAN+rVV10", "starting_structure": "a measured one from the Crystallography Open Database"}, "ground_state": {"method": "r²SCAN+rVV10", "program": "dft", "energy_above_hull_meV_per_atom": 264, "magnetic_order": "none"}, "notes_on_the_results": {"notes": ["Every transition is moved up by 1.04 eV, which makes the least direct gap 4.81 eV, as in HSE06. That is also its band gap, to within 0.02 eV.", "The transition across r²SCAN+rVV10's least direct gap, at the zone-boundary point k = (0.5, 0, 0), is weak: its Kane energy 2|p|²/m is 0.02 eV, as a mean over polarisations. The first transition at that point whose mean Kane energy is 1 eV or more lies 1.16 eV higher.", "Some polarisation reaches 1 per μm at 4.93 eV, and at 5.15 eV all of them do, a spread of 0.22 eV. The first polarisation lies at 33° from a and the last at 4° from c, 64° apart.", "Up to 12 eV, the mean ε₂, smoothed by 0.1 eV, has peaks of 0.81 at 6.0 eV, 1.1 at 6.5 eV and 2.0 at 7.7 eV."]}, "run_times": {"this_property": ["HSE06 single point with band energies (64 atoms, 8 k-points, bands at 5 k-points): 63 s on 16 vCPUs (Intel Xeon).", "r²SCAN+rVV10 single point with independent-particle optics (64 atoms, 36 k-points, 18-point k-mesh for the optics, 240 bands, k·p interpolation between the k-points): 32 s on 16 vCPUs (AMD EPYC).", "r²SCAN+rVV10 single point with independent-particle optics (64 atoms, 36 k-points, 1 k-point for the optics, 94 empty bands): 29 s on 16 vCPUs (AMD EPYC).", "Together these used 33 vCPU-minutes."]}}